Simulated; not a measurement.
{"formula": "Nd3ScO6", "space_group": "R-3", "property": "band gap", "method": {"name": "HSE06, without phonons or spin–orbit coupling", "program": "our DFT code", "known_error": "In our tests on crystals other than halides to which it gave 4 to 6 eV, HSE06 missed 14 measured band gaps by 0.4 eV on average, nearly always too narrow, and 28 edges of absorption by as much, either way."}, "notes": ["HSE06's band edges were sought on its k-mesh, at points where the ground state's bands lie at or near their edges, and where its own levels pointed to a narrower gap. So a place that symmetry doesn't fix is usually taken from those bands, and is only rough.", "Real 4f levels can lie within the gap, and absorb light below it.", "Coordinates of k are in the reciprocal axes of the conventional cell.", "The remaining notes are on the crystal's structure and ground state.", "Nd is calculated as trivalent, with its 4f electrons held in the core, so their moment and levels are left out. Its PAW file is pslibrary's, regenerated with an added f projector that was set by agreement with VASP."], "values": {"band_gap_eV": 5.78, "gap_type": "indirect", "valence_top_at": "near k = (0.21, 0.64, 0)", "conduction_bottom_at": "Γ", "least_direct_gap_eV": 5.88, "least_direct_gap_at": "Γ"}, "structure": {"cell": {"a": 9.827, "c": 11.278}, "sites": [["Nd", "18f", 0.0406, 0.267, 0.2049], ["Sc", "3a", 0, 0, 0], ["Sc", "3b", 0, 0, 0.5], ["O", "18f", 0.0275, 0.1827, 0.8846], ["O", "18f", 0.0286, 0.2043, 0.4051]], "relaxed_in": "r²SCAN", "starting_structure": "a calculated one from the Alexandria database"}, "ground_state": {"method": "r²SCAN", "program": "our DFT code", "energy_above_hull_meV_per_atom": 19, "band_gap_eV": 4.81, "magnetic_order_without_4f_moments": "none"}, "run_times": {"this_property": ["Our DFT code, HSE06 single point with band energies (20 atoms, 3×3×3 k-mesh, bands at 5 k-points): 4.5 min on 16 vCPUs (Intel Xeon)."]}}